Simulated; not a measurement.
{"formula": "Cs3PrNd2Te6", "space_group": "C2/m", "property": "effective masses", "method": {"name": "r²SCAN+rVV10 without spin–orbit coupling or phonons, as the bare bands' conductivity masses, averaged over each edge's carriers at 300 K", "program": "Our DFT code and BoltzTraP2 26.3.1", "known_error": "We have no test with 4f electrons in the core, and in our tests against HSE06 with spin–orbit coupling, r²SCAN's mean masses were 8% off for the electrons of 12 semiconductors and 13% off for the holes of nine, which were mostly too light."}, "notes": ["A carrier's mass is the harmonic mean over directions.", "The distance to the next band is the least at one k-point, among the states within 0.1 eV of the edge.", "Spin–orbit coupling on its heavy atoms can change the masses markedly.", "Real 4f levels, which are left out, can lie within the gap, and then take the place of a band edge.", "Spin–orbit coupling splits a degenerate valence top, and can make the holes' density-of-states mass lighter.", "Coordinates of k are in the reciprocal axes of the conventional cell.", "The remaining notes are on the crystal's structure and ground state.", "Pr and Nd are calculated as trivalent, with their 4f electrons held in the core, so those moments and levels are left out. Their PAW files are pslibrary's, regenerated with an added f projector that was set by agreement with VASP.", "The gap in r²SCAN+rVV10 is typically 20 to 30% too narrow, by our tests.", "With spin–orbit coupling a gap in r²SCAN+rVV10 is usually too narrow, so it needn't be nearer the real one than the gap without.", "The ground state's values with spin–orbit coupling are our DFT code's without it, plus the changes that VASP finds in r²SCAN, since our DFT code can't add it with our PAW files that hold 4f electrons in the core."], "caution": "The crystal's structure or ground state is in some doubt; see the notes after the results.", "structure": {"cell": {"a": 8.027, "b": 13.903, "c": 9.277, "beta": 106.76}, "sites": [["Cs", "2a", 0, 0, 0], ["Cs", "4g", 0, 0.334, 0], ["Pr", "2d", 0, 0.5, 0.5], ["Nd", "4h", 0, 0.1667, 0.5], ["Te", "4i", 0.2307, 0, 0.6975], ["Te", "8j", 0.2335, 0.3324, 0.6978]], "relaxed_in": "r²SCAN+rVV10", "starting_structure": "a calculated one from the Alexandria database"}, "values": {"electron_mass_mₑ": 0.47, "electron_masses_by_direction_mₑ": {"along b": 0.42, "along a": 0.42, "normal to the ab plane": 0.64}, "electron_density_of_states_mass_mₑ": 1.2, "effective_density_of_conduction_states_at_300_K_per_cm3": 3.4e+19, "conduction_bottom_at": "zone-boundary point k = (0, 1, 0)", "distance_to_the_next_conduction_band_eV": 0.29, "hole_mass_mₑ": 0.58, "hole_masses_by_direction_mₑ": {"along a": 0.42, "along b": 0.42, "normal to the ab plane": 2.4}, "hole_density_of_states_mass_mₑ": 1.1, "effective_density_of_valence_states_at_300_K_per_cm3": 2.9e+19, "valence_top_at": "Γ", "distance_to_the_next_valence_band_eV": 0.0}, "ground_state": {"method": "r²SCAN+rVV10", "program": "our DFT code", "energy_above_hull_meV_per_atom": 0, "magnetic_order_without_4f_moments": "none"}, "notes_on_the_results": {"notes": ["Two bands meet at the valence top, to within 5 meV.", "The remaining notes are on the crystal's structure and ground state.", "The ground state's band edges weren't searched for again with spin–orbit coupling, so its gap with that may be too wide."]}, "run_times": {"this_property": ["Our DFT code, r²SCAN+rVV10 single point with band energies, 6 runs (12 atoms, 3×3×3 k-mesh): from 14 s (bands at 33 k-points) to 75 s (bands at 320 k-points) on 16 vCPUs (Intel Xeon), summing to 3.9 min.", "BoltzTraP2, band interpolation and Boltzmann transport (12 atoms, 6 bands, 751 irreducible k-points): 26 s on 4 vCPUs (AMD EPYC).", "Together these used 64 vCPU-minutes."]}}